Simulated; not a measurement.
{"formula": "BaCo2Sn2O7", "space_group": "C2/m", "property": "band gap", "method": {"name": "HSE06, without phonons or spin–orbit coupling, but for the values that name the coupling", "program": "dft", "known_error": "In our tests on 44 magnetic insulators of 3d metals, HSE06 missed the measured gap, mostly an edge of absorption, by 0.7 eV on average, and was usually too wide."}, "notes": ["Whether the gap is direct is judged in the zone of the magnetic cell, which is twice as large as the crystal's primitive cell and folds its bands.", "That is with the moments along c, and is only an estimate, since a magnet's band edges may be other states in the two methods.", "The remaining notes are on the crystal's structure and ground state.", "r²SCAN+U can choose the wrong magnetic order, or give one to a crystal that really has none.", "With a U, an order of the d orbitals can distort a crystal far more than it really does."], "structure": {"cell": {"a": 5.888, "b": 5.899, "c": 9.079, "beta": 108.89}, "sites": [["Ba", "2a", 0, 0, 0], ["Co", "4h", 0, 0.2476, 0.5], ["Sn", "4i", 0.3827, 0, 0.7651], ["O", "2b", 0, 0.5, 0], ["O", "4i", 0.2668, 0, 0.5269], ["O", "8j", 0.1266, 0.2485, 0.7565]], "relaxed_in": "r²SCAN+U (U = 2.3 eV on Co)", "starting_structure": "a calculated one from the Alexandria database"}, "values": {"band_gap_eV": 2.21, "gap_type": "indirect, but nearly direct", "least_direct_gap_eV": 2.23, "band_gap_with_spin_orbit_eV": 2.21, "sizes_of_the_largest_moments_within_atomic_spheres_μB": {"Co": 2.61}}, "ground_state": {"method": "r²SCAN+U", "program": "dft", "energy_above_hull_meV_per_atom": 49, "band_gap_eV": 1.5, "band_gap_with_spin_orbit_eV": 1.5, "magnetic_order": "antiferromagnetic"}, "notes_on_the_results": {"notes": ["Spin–orbit coupling doesn't change the gap in r²SCAN+U on this structure, and so is taken not to change HSE06's.", "The remaining notes are on the crystal's structure and ground state.", "The crystal's structure is within 0.1 Å of space group I4/mmm.", "The crystal's relaxation began in space group I4/mmm with 12 atoms in the primitive cell, and didn't keep that symmetry."]}, "run_times": {"this_property": ["HSE06 single point with band energies (24 atoms, 24 k-points, bands at 5 k-points, spin-polarised): 81 s on 16 vCPUs (AMD EPYC)."]}}